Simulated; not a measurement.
{"formula": "VCo2Ga3", "space_group": "P4/mmm", "property": "magnetocrystalline anisotropy and orbital moments", "method": {"name": "r²SCAN with spin–orbit coupling, in the projected form, by second variation, summed by tetrahedra", "program": "dft", "known_error": "On 20 ferromagnetic metals in our tests, given their measured structures and orders, it had the measured easy direction for 16 and the anisotropy constant within a factor of two for 10, but another order can reverse its sign. r²SCAN has no unique form for spins that can tilt. On 60 random magnets with small cells, in the DFT code but with smearing, older PAW data and coarser k-meshes, the spin–orbit part in its multicollinear form, which we trust less, differed from the projected form's by a median of 21%, and had the other sign for 6. In the projected form, second variation came within 10% of self-consistent runs for 56 of the 58 of those that had both."}, "notes": ["In the calculated order, spins are opposed in all of the Co–Co pairs at 2.73 Å and in all of the V–V pairs at 2.73 Å. The real crystal's pattern can be another.", "The anisotropy is for 0 K, and includes the dipolar energy. We haven't tested the orbital moments against measurements.", "The remaining notes are on the crystal's structure and ground state.", "r²SCAN puts the magnetic metals Cr, Fe and Co too low in energy beside many of their compounds, so one that has been made can seem unstable, most of all where that element is among its competing phases.", "r²SCAN can give a metal moments that are too large, or that the real one lacks, and can choose the wrong order."], "values": {"anisotropy_constant_MJ_per_m3": 0.41, "anisotropy_energy_meV_per_magnetic_atom": 0.065, "easy_axis": "c", "direction_is_clear_of_the_k_point_error": true, "orbital_moments_μB": {"spins along c": {"V": -0.02, "Co": 0.041}, "spins along a": {"V": -0.025, "Co": 0.048}}}, "structure": {"cell": {"a": 2.731, "c": 10.148}, "sites": [["V", "1a", 0, 0, 0], ["Co", "2g", 0, 0, 0.3492], ["Ga", "1d", 0.5, 0.5, 0.5], ["Ga", "2h", 0.5, 0.5, 0.1945]], "relaxed_in": "r²SCAN", "starting_structure": "a calculated one from the Alexandria database"}, "ground_state": {"method": "r²SCAN", "program": "dft", "energy_above_hull_meV_per_atom": 76, "magnetic_order": "antiferromagnetic"}, "notes_on_the_results": {"notes": ["Spin–orbit coupling is added to the collinear state by second variation. In r²SCAN the spin moments within atomic spheres are V ±1.72, Co ±0.88 μB. The magnetic atoms are taken to be those of V and Co.", "The easy axis is c. Spins at right angles to it, along a, cost 0.065 meV per magnetic atom more, so K = 0.41 MJ/m³, to within about 0.02 from the k-points and how they are summed.", "In meV per magnetic atom, the energy along a less that along c is made of +0.060 from spin–orbit coupling in second variation with smearing, −0.005 from removing the smearing and +0.010 from the dipolar fields between the atoms (without a sample's shape). Half the change in each element's spin–orbit energy is V +0.003, Co +0.059, Ga −0.005. That splits what two elements cause together equally between them, and would add up to the first part if second order were exact.", "Orbital moments are means over a site's atoms, projected on orthogonalised (Löwdin) atomic orbitals, in second variation, and positive where parallel to the atom's spin.", "The dipolar part is summed over the spin density of the run without spin–orbit coupling. It leaves out each atom's field on itself, taking an atom to be all the points that lie nearest to it.", "In its projected form, r²SCAN sees the spin density only along the direction that is being tested, so a tilt of the spins away from that direction has no exchange field.", "The finest k-mesh has 2,304 points. The directions' energies are summed on it by tetrahedra, which have no smearing but converge more slowly with the k-mesh. The density, the spin and orbital moments and the elements' shares have a Gaussian smearing of 0.1 eV. The PAW data and the cutoff, of 561 eV, are the defaults of the DFT code."]}, "run_times": {"this_property": ["r²SCAN single point (12 atoms, 288 k-points, spin-polarised): 24 s on 4 vCPUs (Intel Xeon).", "NumPy and SciPy, dipolar sum over the spin density: 6 s on 4 vCPUs (Intel Xeon).", "r²SCAN single point with force-theorem magnetic anisotropy, continued from the converged state (12 atoms, 288 k-points, 2,304-point k-mesh for the non-self-consistent bands, spin-polarised): 7.3 min on 4 vCPUs (Intel Xeon).", "Together these used 31 vCPU-minutes."]}}